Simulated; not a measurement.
{"formula": "C34H32N4O8Zn2", "space_group": "P-1", "property": "band gap", "method": {"name": "HSE06, without phonons or spin–orbit coupling, but for the values that name the coupling", "program": "dft", "known_error": "In our tests on crystals other than halides to which it gave 4 to 6 eV, HSE06 missed 14 measured band gaps by 0.4 eV on average, nearly always too narrow, and 28 edges of absorption by as much, either way."}, "notes": ["Coordinates of k are in the reciprocal axes of the conventional cell."], "structure": {"cell": {"a": 7.748, "b": 10.185, "c": 10.252, "alpha": 91.76, "beta": 107.42, "gamma": 106.31}, "sites": [["N", "2i", 0.1339, 0.0297, 0.1364], ["N", "2i", 0.2737, 0.8369, 0.5912], ["H", "2i", 0.0378, 0.8202, 0.0494], ["H", "2i", 0.0425, 0.8669, 0.8188], ["H", "2i", 0.0533, 0.9191, 0.5625], ["H", "2i", 0.1176, 0.893, 0.2886], ["H", "2i", 0.1103, 0.5234, 0.0902], ["H", "2i", 0.156, 0.0457, 0.875], ["H", "2i", 0.1787, 0.0718, 0.3442], ["H", "2i", 0.1801, 0.6699, 0.9123], ["H", "2i", 0.2274, 0.2764, 0.8969], ["H", "2i", 0.2711, 0.9139, 0.0565], ["H", "2i", 0.2787, 0.3267, 0.2297], ["H", "2i", 0.2648, 0.1618, 0.6405], ["H", "2i", 0.383, 0.794, 0.2882], ["H", "2i", 0.4655, 0.4297, 0.37], ["H", "2i", 0.4845, 0.2285, 0.081], ["H", "2i", 0.4915, 0.2299, 0.3736], ["Zn", "2i", 0.1003, 0.6426, 0.5214], ["C", "2i", 0.054, 0.9527, 0.8912], ["C", "2i", 0.128, 0.9217, 0.0371], ["C", "2i", 0.2008, 0.997, 0.277], ["C", "2i", 0.2049, 0.4616, 0.3529], ["C", "2i", 0.2067, 0.9442, 0.5959], ["C", "2i", 0.2482, 0.4333, 0.6996], ["C", "2i", 0.2554, 0.5654, 0.09], ["C", "2i", 0.2946, 0.6497, -0.0077], ["C", "2i", 0.3252, 0.0779, 0.6393], ["C", "2i", 0.3411, 0.4313, 0.2851], ["C", "2i", 0.3741, 0.3207, 0.9021], ["C", "2i", 0.3984, 0.5318, 0.1902], ["C", "2i", 0.4085, 0.0097, 0.3214], ["C", "2i", 0.4132, 0.4087, 0.8057], ["C", "2i", 0.4614, 0.8599, 0.6324], ["C", "2i", 0.4791, 0.8984, 0.3195], ["C", "2i", 0.4818, 0.7069, -0.0042], ["O", "2i", 0.0797, 0.359, 0.3688], ["O", "2i", 0.1039, 0.3294, 0.6461], ["O", "2i", 0.2322, 0.5856, 0.395], ["O", "2i", 0.2624, 0.5542, 0.6698]], "relaxed_in": "r²SCAN+rVV10", "starting_structure": "a measured one from the Crystallography Open Database"}, "values": {"band_gap_eV": 4.21, "gap_type": "indirect, but nearly direct", "valence_top_at": "zone-boundary point k = (0.5, 0, 0)", "conduction_bottom_at": "zone-boundary point k = (0, 0.5, 0)", "least_direct_gap_eV": 4.23, "least_direct_gap_at": "zone-boundary point k = (−0.5, 0.5, 0.5)", "band_gap_with_spin_orbit_eV": 4.21}, "ground_state": {"method": "r²SCAN+rVV10", "program": "dft", "energy_above_hull_meV_per_atom": 169, "band_gap_eV": 3.16, "magnetic_order": "none"}, "notes_on_the_results": {"notes": ["Spin–orbit coupling doesn't change the gap in r²SCAN on this structure, and so is taken not to change HSE06's."]}, "run_times": {"this_property": ["HSE06 single point with band energies (80 atoms, 12 k-points, bands at 6 k-points): 36 s on 32 vCPUs (AMD EPYC).", "r²SCAN single point, 2 runs (80 atoms): 10 s (18 k-points) and 25 s (60 k-points) on 16 vCPUs (AMD EPYC).", "r²SCAN single point with band energies, 2 runs (80 atoms, 18 k-points): 31 s (bands at 51 k-points) and 44 s (bands at 94 k-points) on 16 vCPUs (AMD EPYC).", "r²SCAN+SOC single point with band energies (80 atoms, 18 k-points, with a search for the band edges over many further k-points): 47 s on 16 vCPUs (AMD EPYC).", "Together these used 61 vCPU-minutes.", "Of these, the runs added for a study of the band edges with spin–orbit coupling (methods run: r²SCAN, r²SCAN+SOC) used 42 vCPU-minutes.", "A calculation may also rest on runs that weren't added for it."]}}